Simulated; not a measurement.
{"material": "amorphous SiO₂/largely crystalline HfO₂ with an oxide layer of 75% Ga and 25% La", "family": "dipole layers between amorphous silica and largely crystalline hafnia", "design": {"dopant": "Ga", "codopant": "La", "share": 25}, "added_cations_1e14_per_cm2": {"Ga": 5.44, "La": 1.81}, "method": "Learned potentials made this structure. NEP89 quenched the two films, and PET-MAD relaxed them, and then, with every mass set to 25 u, melted the middle of the stack at 5000 K, held it at 3200 K for 4.5 ps, cooled it to 1400 K in 9 ps and then to 100 K, and relaxed it. r²SCAN at 500 eV (PAW, Γ point, dipole correction) then relaxed it for up to 12 steps, towards 0.12 eV/Å. Atoms tagged 0 stayed where the potentials put them, and those tagged 2 moved as one body. The undoped stacks' and crystalline oxides' values were calculated beforehand in the DFT code, with the same PAW files. A threshold shift is the vacuum step of a blank, which is the same stack with a layer of HfO₂, less this stack's.", "check_against_measurements": "This method missed its check: for six elements, differences between mean shifts were 0.32 V off, where 0.25 was allowed and predicting no change gives 0.44. That supports a large change's direction, and not its size. The other quantities are unchecked. No measured shift was compared for Ga.", "limits": "There is no silicon channel, gate metal or fixed charge, and the layer was put at the interface by hand. The potentials have no explicit long-range electrostatics. PET-MAD's energies favour large dipoles more than r²SCAN's do, so it probably exaggerates differences between layers. The slab's free faces can set its gap. The melt's height is fixed by an assumed volume for each oxide, which the added thickness mostly repeats.", "note": "This is one small glass. Its step scatters from glass to glass by 0.6 to 1.2 V, depending on the layer, so only the mean of many is a prediction. A state's shares are as the DFT code divides it among the atoms, and another division would give other shares.", "zero_of_the_shifts": "The blank only adds HfO₂ to HfO₂, which should shift nothing, yet its vacuum step lies 0.26 ± 0.05 V from that of the stack with no layer, for an unknown cause. So the zero of these shifts is unsure by about that much, and those from the blank were mostly more negative than the measured ones. This layer's mean shift is negative from the blank and positive from the stack with no layer, so the calculation doesn't show which way it moves a threshold.", "threshold_shift_of_all_cells_V": {"mean": -0.151, "standard_error": 0.07, "cells": 128, "mean_from_the_stack_with_no_layer": 0.114}, "r2SCAN": {"vacuum_step_hafnia_less_silica_eV": -1.777, "slab_gap_eV": 3.916, "highest_filled_state_shares": {"O": 0.94, "Si": 0.0, "Hf": 0.04, "Ga": 0.02, "La": 0.0}, "lowest_empty_state_shares": {"O": 0.56, "Si": 0.03, "Hf": 0.11, "Ga": 0.28, "La": 0.02}, "threshold_shift_V": 0.117, "largest_force_left_eV_per_angstrom": 0.119, "dopants": {"Ga": {"effective_coordination_number": 3.85, "oxygen_bond_angstrom": 1.849, "share_of_its_oxygens_on_Si": 0.33, "share_of_its_oxygens_on_Hf": 0.5}, "La": {"effective_coordination_number": 6.04, "oxygen_bond_angstrom": 2.48, "share_of_its_oxygens_on_Si": 0.2, "share_of_its_oxygens_on_Hf": 0.4}}, "Si_O_Si_bridges": 44, "oxygens_on_one_Si": 8, "O_O_bonds": 0}, "structure_from_the_learned_potentials": {"cell_angstrom": [10.5, 10.5, 29.0], "elements": "O O O O O O Si O O O O Si O Si O O O O O O Si Si O O O Si O O Si Si O O Si O O O Si Si O O O Si O Si O Si O O O O O Si Si Si O O Si Si O Si O Si O Si O O O Si O O O Si O Hf Hf O O Hf O Hf Hf O O Hf O O Hf O O O O O Hf Hf Hf O O O O O O Hf O Hf O O O Hf O Hf O Hf Hf Hf O O Hf O O O O O O Hf O O O O O O O O Hf O O O Hf Hf O O Hf Hf O O O Ga O La Ga Ga O O O O La Ga O O Ga O O Ga O O", "tags": "01110010100100101010101110010100001011001011010001100111001001001101110112221122112222222111111122212222122211122111112121111222112112212122211111111111111111111111", "positions_angstrom": [[5.513, 0.102, 5.63], [9.556, 0.568, 9.761], [2.118, 3.103, 15.926], [6.285, 7.613, 10.624], [1.048, 9.253, 6.393], [4.401, 6.578, 8.518], [4.375, 3.604, 9.768], [0.268, 1.223, 5.588], [8.376, 7.171, 12.115], [9.171, 1.807, 7.574], [7.974, 6.078, 5.46], [5.978, 1.594, 14.176], [6.774, 4.021, 6.439], [9.333, 6.546, 8.202], [7.809, 1.638, 11.452], [2.059, 8.61, 8.707], [8.194, 9.55, 11.411], [5.366, 3.629, 8.52], [9.382, 6.317, 9.843], [2.837, 3.448, 9.08], [5.07, 7.748, 9.507], [8.251, 4.642, 6.239], [4.256, 4.896, 10.77], [8.456, 4.593, 11.907], [5.667, 0.93, 12.719], [6.03, 10.327, 8.644], [4.247, 4.987, 6.476], [6.151, 0.167, 10.195], [10.263, 1.562, 8.727], [2.328, 8.77, 10.262], [8.074, 7.434, 7.647], [4.642, 2.486, 6.221], [9.298, 1.867, 5.954], [9.106, 3.44, 5.517], [10.296, 0.557, 12.188], [2.879, 0.58, 6.128], [6.184, 1.399, 11.255], [1.298, 7.149, 12.493], [4.71, 0.629, 8.103], [7.489, 8.835, 5.533], [2.257, 0.717, 13.262], [4.408, 0.924, 6.513], [1.275, 7.841, 11.038], [1.435, 0.74, 11.931], [7.22, 0.104, 7.59], [3.095, 4.983, 11.924], [5.75, 8.758, 8.406], [9.016, 5.047, 7.628], [2.831, 7.26, 6.572], [1.741, 2.14, 11.212], [2.044, 10.23, 10.821], [1.318, 0.357, 6.509], [1.547, 7.996, 7.299], [1.587, 3.308, 10.142], [2.761, 6.426, 12.57], [1.722, 4.614, 11.091], [7.268, 7.373, 6.214], [4.265, 6.544, 6.896], [6.635, 8.512, 13.237], [5.257, 3.793, 6.908], [1.049, 0.831, 8.046], [7.243, 8.271, 11.77], [5.643, 7.14, 6.254], [7.098, 10.354, 5.978], [5.127, 2.496, 10.725], [3.886, 8.353, 10.436], [0.276, 7.023, 7.582], [8.959, 0.468, 11.252], [7.602, 5.753, 14.661], [0.216, 3.007, 9.343], [8.124, 0.929, 5.316], [9.206, 5.933, 11.438], [1.96, 10.175, 15.788], [0.352, 1.864, 23.253], [0.353, 7.119, 23.251], [5.605, 3.017, 23.675], [4.124, 7.262, 17.688], [3.727, 3.941, 15.103], [9.106, 8.268, 23.676], [9.104, 9.704, 22.147], [0.274, 0.79, 19.652], [9.525, 9.745, 20.015], [2.098, 8.266, 23.677], [7.352, 7.12, 23.256], [7.352, 0.614, 21.667], [3.852, 0.614, 21.664], [2.103, 4.453, 22.154], [5.603, 8.268, 23.684], [9.103, 5.826, 23.625], [5.573, 4.796, 19.91], [4.484, 1.833, 14.866], [1.023, 8.061, 13.777], [5.587, 8.78, 18.115], [3.708, 0.657, 19.487], [7.053, 1.026, 19.556], [4.157, 9.248, 14.849], [7.356, 3.341, 21.86], [3.853, 5.866, 21.669], [0.356, 5.857, 21.672], [6.672, 0.335, 15.049], [0.354, 3.331, 21.862], [3.852, 7.117, 23.256], [5.6, 0.576, 23.621], [2.102, 9.702, 22.146], [7.1, 10.34, 17.867], [0.353, 8.581, 21.853], [2.106, 5.824, 23.626], [5.604, 4.457, 22.15], [2.082, 6.977, 19.69], [5.158, 3.49, 18.422], [9.2, 7.176, 19.406], [5.602, 9.705, 22.152], [9.106, 4.455, 22.153], [7.628, 6.091, 19.592], [5.221, 4.568, 16.405], [8.795, 4.466, 19.968], [1.97, 2.96, 17.993], [5.617, 9.966, 19.984], [2.101, 3.013, 23.682], [2.526, 5.529, 15.32], [3.853, 3.34, 21.865], [0.08, 6.587, 15.941], [0.249, 4.103, 17.609], [3.908, 6.3, 19.424], [6.841, 2.934, 14.105], [9.102, 0.574, 23.62], [3.854, 8.588, 21.867], [0.352, 0.607, 21.668], [3.237, 4.538, 18.627], [2.013, 2.031, 19.802], [7.352, 5.867, 21.672], [6.929, 2.628, 18.216], [0.624, 4.715, 15.683], [9.103, 3.016, 23.68], [5.601, 5.826, 23.624], [3.998, 9.893, 17.987], [7.353, 1.87, 23.249], [0.431, 8.097, 19.55], [7.352, 8.588, 21.865], [2.101, 0.572, 23.618], [3.852, 1.866, 23.25], [8.812, 3.439, 18.113], [1.925, 9.89, 20.036], [6.45, 7.865, 16.239], [9.027, 1.84, 19.472], [3.23, 0.353, 14.697], [0.032, 6.111, 12.409], [2.398, 7.858, 16.088], [6.637, 5.84, 16.191], [0.399, 10.31, 16.626], [9.317, 9.873, 15.804], [9.834, 4.048, 14.452], [0.692, 8.815, 17.745], [5.92, 7.314, 19.458], [9.26, 7.694, 14.539], [5.917, 9.012, 14.794], [8.823, 2.161, 16.575], [3.799, 2.078, 17.848], [8.171, 4.202, 13.716], [0.712, 1.26, 17.73], [3.574, 4.046, 13.148], [8.026, 0.572, 16.38], [7.613, 5.252, 17.685], [5.284, 1.987, 19.886]]}, "structure_after_r2SCAN": {"cell_angstrom": [10.5, 10.5, 29.0], "elements": "O O O O O O Si O O O O Si O Si O O O O O O Si Si O O O Si O O Si Si O O Si O O O Si Si O O O Si O Si O Si O O O O O Si Si Si O O Si Si O Si O Si O Si O O O Si O O O Si O Hf Hf O O Hf O Hf Hf O O Hf O O Hf O O O O O Hf Hf Hf O O O O O O Hf O Hf O O O Hf O Hf O Hf Hf Hf O O Hf O O O O O O Hf O O O O O O O O Hf O O O Hf Hf O O Hf Hf O O O Ga O La Ga Ga O O O O La Ga O O Ga O O Ga O O", "tags": "01110010100100101010101110010100001011001011010001100111001001001101110112221122112222222111111122212222122211122111112121111222112112212122211111111111111111111111", "positions_angstrom": [[5.513, 0.102, 5.63], [9.533, 0.593, 9.772], [1.866, 2.891, 15.808], [6.268, 7.564, 10.595], [1.048, 9.253, 6.393], [4.401, 6.578, 8.518], [4.372, 3.602, 9.764], [0.268, 1.223, 5.588], [8.339, 7.103, 12.09], [9.171, 1.807, 7.574], [7.974, 6.078, 5.46], [5.776, 1.455, 14.116], [6.774, 4.021, 6.439], [9.333, 6.546, 8.202], [7.75, 1.581, 11.504], [2.059, 8.61, 8.707], [8.177, 9.492, 11.371], [5.366, 3.629, 8.52], [9.352, 6.307, 9.827], [2.837, 3.448, 9.08], [5.052, 7.75, 9.497], [8.251, 4.642, 6.239], [4.254, 4.904, 10.757], [8.321, 4.533, 11.804], [5.512, 0.816, 12.645], [6.03, 10.327, 8.644], [4.247, 4.987, 6.476], [6.146, 0.144, 10.188], [10.263, 1.562, 8.727], [2.3, 8.732, 10.276], [8.074, 7.434, 7.647], [4.642, 2.486, 6.221], [9.298, 1.867, 5.954], [9.106, 3.44, 5.517], [10.232, 0.532, 12.199], [2.879, 0.58, 6.128], [6.13, 1.361, 11.253], [1.208, 7.043, 12.472], [4.71, 0.629, 8.103], [7.489, 8.835, 5.533], [2.152, 0.771, 13.276], [4.408, 0.924, 6.513], [1.254, 7.774, 11.034], [1.361, 0.72, 11.924], [7.22, 0.104, 7.59], [3.068, 4.952, 11.886], [5.75, 8.758, 8.406], [9.016, 5.047, 7.628], [2.831, 7.26, 6.572], [1.665, 2.098, 11.161], [1.992, 10.176, 10.862], [1.318, 0.357, 6.509], [1.547, 7.996, 7.299], [1.572, 3.286, 10.11], [2.699, 6.365, 12.58], [1.705, 4.591, 11.049], [7.268, 7.373, 6.214], [4.265, 6.544, 6.896], [6.6, 8.43, 13.2], [5.257, 3.793, 6.908], [1.049, 0.831, 8.046], [7.223, 8.22, 11.734], [5.643, 7.14, 6.254], [7.098, 10.354, 5.978], [5.119, 2.493, 10.719], [3.872, 8.348, 10.441], [0.276, 7.023, 7.582], [8.913, 0.435, 11.251], [7.337, 5.581, 14.541], [0.204, 3.026, 9.299], [8.124, 0.929, 5.316], [9.135, 5.851, 11.39], [1.716, 9.973, 15.68], [0.024, 1.565, 23.086], [0.025, 6.82, 23.084], [5.277, 2.718, 23.507], [3.908, 6.926, 17.518], [3.483, 3.747, 14.999], [8.778, 7.969, 23.508], [8.776, 9.405, 21.98], [-0.049, 0.495, 19.479], [9.19, 9.462, 19.864], [1.77, 7.967, 23.51], [7.024, 6.821, 23.089], [7.024, 0.315, 21.499], [3.524, 0.315, 21.497], [1.775, 4.154, 21.987], [5.275, 7.969, 23.516], [8.775, 5.527, 23.457], [5.268, 4.507, 19.743], [4.298, 1.674, 14.828], [0.854, 7.899, 13.776], [5.306, 8.486, 17.983], [3.383, 0.348, 19.324], [6.752, 0.752, 19.401], [3.958, 9.07, 14.773], [7.028, 3.042, 21.692], [3.525, 5.567, 21.502], [0.028, 5.558, 21.504], [6.424, 0.167, 14.964], [0.026, 3.032, 21.695], [3.524, 6.818, 23.088], [5.272, 0.277, 23.454], [1.774, 9.402, 21.979], [6.807, 10.066, 17.724], [0.025, 8.282, 21.686], [1.778, 5.525, 23.458], [5.276, 4.158, 21.983], [1.778, 6.724, 19.444], [4.844, 3.173, 18.289], [8.873, 6.902, 19.241], [5.274, 9.406, 21.984], [8.778, 4.156, 21.986], [7.307, 5.81, 19.438], [4.956, 4.325, 16.306], [8.472, 4.188, 19.823], [1.657, 2.685, 17.858], [5.301, 9.686, 19.822], [1.773, 2.714, 23.515], [2.281, 5.322, 15.202], [3.525, 3.04, 21.698], [-0.127, 6.361, 15.92], [-0.044, 3.841, 17.483], [3.604, 6.009, 19.261], [6.641, 2.792, 14.035], [8.774, 0.275, 23.452], [3.526, 8.289, 21.699], [0.024, 0.308, 21.5], [2.927, 4.241, 18.503], [1.679, 1.739, 19.662], [7.024, 5.568, 21.504], [6.628, 2.351, 18.062], [0.394, 4.5, 15.584], [8.775, 2.717, 23.512], [5.273, 5.527, 23.457], [3.67, 9.538, 17.854], [7.025, 1.571, 23.082], [0.1, 7.826, 19.375], [7.024, 8.289, 21.698], [1.773, 0.272, 23.451], [3.524, 1.567, 23.083], [8.514, 3.187, 17.965], [1.603, 9.594, 19.881], [6.197, 7.636, 16.121], [8.72, 1.566, 19.316], [3.042, 0.179, 14.683], [-0.026, 5.969, 12.336], [2.149, 7.653, 16.033], [6.348, 5.612, 16.058], [0.121, 10.107, 16.443], [9.036, 9.643, 15.656], [9.594, 3.902, 14.34], [0.349, 8.635, 17.612], [5.61, 7.042, 19.349], [9.035, 7.47, 14.524], [5.716, 8.835, 14.692], [8.562, 1.918, 16.433], [3.475, 1.757, 17.717], [7.946, 4.061, 13.58], [0.4, 1.024, 17.575], [3.513, 3.941, 13.058], [7.76, 0.337, 16.272], [7.336, 4.993, 17.53], [4.968, 1.693, 19.737]]}, "run_times": ["melt and quench of 2 cells with the learned potential PET-MAD, 64 runs (164 atoms): 2,254 to 5,695 s each on 4 vCPUs (AMD EPYC, Intel Xeon).", "r²SCAN relaxation, 128 runs (164 atoms): 129 to 1,368 s each on 16 vCPUs (AMD EPYC, Intel Xeon).", "HSE06 single point, 4 runs (164 atoms): 398 to 776 s each on 16 vCPUs (AMD EPYC)."]}